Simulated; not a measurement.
{"formula": "OsO4", "space_group": "C2/c", "property": "relaxed structure and ground state", "method": {"name": "r²SCAN", "program": "dft", "spin_orbit_shift_from": {"band gap": "r²SCAN+SOC", "formation energy": "r²SCAN+SOC"}, "in_general": "The crystal is relaxed with density functional theory in a plane-wave PAW code, using r²SCAN, a meta-GGA functional, with spin. DFT starts from a learned potential's guess (PET-MAD or PET-OMat) where that lies near the starting structure, and from the starting structure too where the guess goes far. A few collinear magnetic orders are tried wherever a moment survives, and the relaxation keeps the starting symmetry unless such an order lowers it. All this is at 0 K, for perfectly ordered crystals, without zero-point energy, spin–orbit coupling, a Hubbard U or long-range dispersion forces.", "caveats": ["An early structure has it in C2. This is the later one, in C2/c."]}, "values": {"volume_Å3_per_atom": 16.14, "density_g_per_cm3": 5.23, "formation_energy_eV_per_atom": -1.023, "cohesive_energy_eV_per_atom": 4.92, "band_gap_eV": 3.73, "least_direct_gap_eV": 3.79, "formation_energy_with_spin_orbit_eV_per_atom": -1.02, "band_gap_with_spin_orbit_eV": 3.71, "magnetic_order": "none"}, "structure": {"cell": {"a": 9.418, "b": 4.473, "c": 8.562, "beta": 116.48}, "sites": [["Os", "4e", 0, 0.2468, 0.25], ["O", "8f", 0.115, 0.027, 0.4218], ["O", "8f", 0.1171, 0.4665, 0.1941]], "relaxed_in": "r²SCAN", "starting_structure": "a calculated one from the Materials Project", "before_relaxation": {"space_group": "C2/c", "cell": {"a": 9.322, "b": 4.436, "c": 8.466, "beta": 116.43}, "sites": [["Os", "4e", 0, 0.2467, 0.25], ["O", "8f", 0.1172, 0.0232, 0.4252], ["O", "8f", 0.1192, 0.47, 0.1927]]}}, "notes_on_the_results": {"notes": ["Relaxed OsO₄: space group C2/c, 10 atoms in the primitive cell, 16.14 Å³ per atom, 5.23 g/cm³", "Neighbours: Os has 4 O at 1.70 Å [OsO₄ tetrahedron]. O1 has 1 Os at 1.70 Å. O2 has 1 Os at 1.70 Å.", "The strongest bonds, judged by their lengths, form separate OsO₄ groups, and the shortest contact between those is O–O at 3.02 Å.", "Formation energy: −1.023 eV per atom, from hcp Os (space group P6_3/mmc) and O₂ molecules.", "Cohesive energy: 4.92 eV per atom, from free atoms. The elements' own are Os 8.12, O 2.84. The calculated values leave out spin–orbit coupling, which lowers the cohesive energy of this crystal by 0.07 eV per atom, to 4.85. That estimate combines the change in its formation energy with those in the elements' own cohesive energies.", "Magnetism: no moments survive from a start with parallel spins.", "Band gap (r²SCAN): 3.73 eV, indirect, from the zone-boundary point k = (0.5, 0.5, −0.5) to the zone-boundary point k = (1, 0, 0). The least direct gap is 3.79 eV, at the zone-boundary point k = (1, 0, 0). Here k is in the reciprocal axes of the conventional cell.", "Band gap in r²SCAN, with spin–orbit coupling: 3.71 eV, against 3.73 eV without it. With it the least direct gap is 3.77 eV.", "In r²SCAN the coupling raises the formation energy by 0.003 eV per atom, to −1.020."]}, "run_times": {"this_calculation": ["r²SCAN single point, 2 runs (10 atoms): 5 s (50 k-points) and 8 s (64 k-points, spin-polarised) on 4 vCPUs (Intel Xeon).", "r²SCAN relaxation (10 atoms, 64 k-points, 8 steps): 22 s on 4 vCPUs (Intel Xeon).", "r²SCAN relaxation (10 atoms, 240 k-points, 2 steps): 6 s on 16 vCPUs (AMD EPYC).", "r²SCAN single point with band energies (10 atoms, 64 k-points, bands at 141 k-points): 5 s on 16 vCPUs (AMD EPYC).", "r²SCAN single point with band energies, 2 runs (10 atoms, 64 k-points): 6 s (bands at 34 k-points) and 7 s (bands at 66 k-points) on 4 vCPUs (Intel Xeon).", "r²SCAN+SOC single point with band energies (10 atoms, 50 k-points, bands at 12 k-points): 11 s on 16 vCPUs (Intel Xeon).", "Together these used 9.1 vCPU-minutes."]}}